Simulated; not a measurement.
{"formula": "Zr2BCl2", "space_group": "R-3m", "property": "optical response and colour of a metal", "method": {"name": "r²SCAN+rVV10", "program": "dft", "known_error": "In our tests on 21 metals, its reflectance near 633 nm missed the measured one by 4 percentage points in the median, but by 19 to 28 in copper, TiN and AuAl₂, and in an earlier test by 38 in VN."}, "notes": ["The spectrum is that of independent particles, without local fields or spin–orbit coupling. The free electrons' damping isn't calculated, but taken as 0.1 eV. The transitions between bands are smeared by 0.1 eV, and their lifetimes, which would smooth peaks and dips, are left out.", "A reflectance is a flat surface's at normal incidence, and the colour is that of its mirror reflection in daylight. They and ε are means over polarisations. The film is free-standing and has that mean ε, and the sunlight is AM1.5G. The sphere is far smaller than the wavelength, and a value for a range is a mean over photon energy. The dip is the lowest clear local minimum from 390 to 750 nm, and its place is only rough.", "Local fields would change ε most for light polarised perpendicular to its layers.", "The lowest plasmon is taken as the first energy at which ε₁ rises through zero with an ε₂ under 2, or under 5 if that zero is sharp. The strongest peak of energy loss can lie far higher."], "values": {"unscreened_plasma_energy_of_free_electrons_eV": 3.83, "least_unscreened_plasma_energy_over_polarisations_eV": 0.4, "polarisation_of_plasmon_and_onset": "across c", "lowest_plasmon_eV": 6.19, "interband_onset_eV": 1.12, "reflectance_percent": {"450 nm": 19, "550 nm": 26, "633 nm": 37, "650 nm": 37}, "permittivity_at_633_nm": {"ε1": 2.7, "ε2": 5.1}, "dip_in_reflectance": {"wavelength_nm": 480, "reflectance_percent": 18}, "interband_ε2": {"0.5 eV": 0.0, "0.75 eV": 0.01, "1 eV": 0.31, "1.25 eV": 2.0, "1.5 eV": 4.1, "2 eV": 4.5, "3 eV": 4.5, "5 eV": 7.6}, "colour_CIELAB": {"L*": 59, "a*": 12, "b*": 14, "C*": 19}, "sunlight_absorbed_by_an_opaque_piece_percent": 62, "daylight_through_a_10_nm_film_percent": 70, "width_of_hyperbolic_range_eV": 0.89, "absorption_of_a_small_sphere_in_water_um2_per_um3": {"400 to 700 nm": 17, "700 to 1350 nm": 13}, "mean_interband_ε2_from_800_to_2500_nm": 1.2}, "structure": {"cell": {"a": 3.501, "c": 27.117}, "sites": [["Zr", "6c", 0, 0, 0.3807], ["B", "3a", 0, 0, 0], ["Cl", "6c", 0, 0, 0.2221]], "relaxed_in": "r²SCAN+rVV10", "starting_structure": "a calculated one from the Alexandria database"}, "ground_state": {"method": "r²SCAN+rVV10", "program": "dft", "energy_above_hull_meV_per_atom": 0, "magnetic_order": "none"}, "notes_on_the_results": {"notes": ["The free electrons' plasma energy is 3.83 eV (4.7 across c and 0.4 along c). The plasmon is given for light polarised across c, where the crystal conducts best. That polarisation's ε₁ first rises through zero at 1.43 eV, but with an ε₂ of 6.3 that is too damped to count as a plasmon. The lowest zero that is sharp, or has little loss, is the plasmon at 6.19 eV. By axis, the lowest plasmons are: 6.19 eV (a zero at 1.43 eV is too damped) across c and none under 8 eV along c.", "Up to 8 eV, the mean ε₂ of the transitions between bands has local peaks of 5.1 at 1.8 eV and 9.3 at 4.6 eV. For light polarised across c, the ε₂ of the transitions between bands first reaches 1 at 1.12 eV. A clear window, in which it stays under 1 just above the plasmon, is looked for only where the plasmon lies under 5 eV.", "At 633 nm, by axis, ε is −1.5 + 5.8i across c and 11 + 3.7i along c. Depending on the polarisation, it reflects 40% across c and 31% along c, a contrast of 9 points.", "Between 0.5 and 5 eV, a small sphere of it in water absorbs with its most prominent peak at 2.12 eV, where its cross-section for each volume is 30 μm² per μm³ and ε is −1.1 + 3.8i for the polarisation that absorbs most. By 5 eV that cross-section has risen further, to 42. The sphere's plasmon needs ε₁ near −3.5 and a small ε₂.", "From 0.3 eV, the lowest energy that is looked at, to 1.19 eV the crystal is hyperbolic: ε₁ is negative for one polarisation and positive for another, and in both larger in size than ε₂. The loss matters least at 0.80 eV, where ε is −24 + 4.2i across c and 8.7 + 0.03i along c. Its upper end is set by the negative ε₁, and just beyond it ε is −3.0 + 3.2i across c."]}, "run_times": {"this_property": ["r²SCAN+rVV10 single point with independent-particle optics (5 atoms, 722 k-points, 361-point k-mesh for the optics, 60 bands, k·p interpolation between the k-points): 33 s on 4 vCPUs (Intel Xeon)."]}}